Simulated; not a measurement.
{"formula": "YAsS3", "space_group": "Ama2", "property": "second-order optical susceptibility", "method": {"name": "r²SCAN perturbation theory to third order, for the electrons at low frequency with the ions held, on the structure from r²SCAN+rVV10", "program": "The DFT code, with our own scripts for the figures over directions", "known_error": "In our tests on 17 crystals with gaps over 1.5 eV in r²SCAN, a main entry was typically 15% from the one measured with infrared light and at worst 3 times it, in NaNO₂, and small entries were far rougher."}, "notes": ["The response has local fields but no excitons, and keeps r²SCAN's own gap, which is about 2.5 eV on its k-mesh, though a mesh can miss the band edges.", "d is half of χ⁽²⁾, in Voigt's notation with x, y and z along a, b and c. Symmetry, and Kleinman's at low frequency, gives the entries that aren't listed, and all change sign in the inverted crystal.", "A powder's d is Kurtz and Perry's root mean square over orientations, which ignores phase matching. The largest d is a size, without its sign.", "The remaining notes are on the crystal's structure and ground state.", "The gap in r²SCAN+rVV10 is typically 20 to 30% too narrow, by our tests."], "values": {"powder_d_pm_per_V": 10.1, "largest_d_with_pump_and_harmonic_polarised_alike_pm_per_V": 14.0, "light_polarised_for_that_d": "at θ = 44° from z and φ = 90° from x", "d_pm_per_V": {"d33": -10.4, "d32": -9.71, "d31": -6.13}, "refractive_indices_for_light_polarised": {"along a": 2.369, "along b": 2.444, "along c": 2.419}, "miller_ratio_pm_per_V": 0.091}, "structure": {"cell": {"a": 10.147, "b": 7.558, "c": 7.006}, "sites": [["Y", "4a", 0, 0, 0], ["As", "4b", 0.25, 0.1793, 0.3726], ["S", "4b", 0.25, 0.3858, 0.6089], ["S", "8c", 0.0794, 0.2913, 0.2028]], "relaxed_in": "r²SCAN+rVV10", "starting_structure": "a calculated one from the Alexandria database"}, "ground_state": {"method": "r²SCAN+rVV10", "program": "dft", "energy_above_hull_meV_per_atom": 82, "magnetic_order": "none"}, "notes_on_the_results": {"notes": ["Miller's ratio is the powder's d over the cube of the mean linear susceptibility. The run bounds its own numerical error at 0.02 pm/V in an entry of d."]}, "run_times": {"this_property": ["r²SCAN DFPT Raman tensors and χ⁽²⁾ with their ground state (10 atoms, 75 k-points, 500-point k-mesh for the density and further k-points of its own for the field's response): 4.0 min on 16 vCPUs (AMD EPYC)."]}}